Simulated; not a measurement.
{"pair": "Zn–Pb", "atomic_numbers": [30, 82], "series": ["Short-range repulsion between Zn and another atom", "Short-range repulsion between Pb and another atom"], "about": "The energy of two neutral atoms as they're pushed together, over that of the separate atoms in the same method. It sets how an ion scatters and slows in plasma etching, sputtering and implantation. Each value is that of the lowest electronic state found with the nuclei at rest. A real collision can be too fast to stay in that state, and can eject electrons, and in a solid the neighbours change the last few eV.", "method": "All-electron calculations in PySCF, spin-unrestricted, with scalar relativity (spin-free X2C), Gaussian nuclei, density fitting and no spin–orbit coupling. The basis is Dyall's uncontracted all-electron triple-zeta one, to which we added even-tempered diffuse functions, and d and f functions in its gaps. It has no counterpoise correction. Of the functionals, r²SCAN is the main one, and only ωB97M-V has a term for dispersion.", "search": "At each distance r²SCAN searched the spins and the numbers of filled σ, π, δ and φ orbitals, in the like double-zeta basis, with real orbitals and the symmetry C2v. It moved one electron at a time, tried the neighbouring distances' configurations and orbitals, and tried opposite spins on the two atoms. The other methods ranked up to twelve of its configurations within 2 eV of its lowest, in that basis. Its own lowest few and each of theirs were then run in the triple-zeta basis, where each method gives its lowest. They all start from r²SCAN's orbitals, so they can miss a state that it puts higher or lacks, as where Hartree–Fock would part the two spins further, or slide into another of the same symmetry. No solution's stability was tested, so one may be a saddle point, and too high. For each free atom, up to eight within 2 eV were run in every method. A d-block atom was also run from every high-spin filling of its s and d orbitals, and of their hybrids. Under about 100 eV, Hartree–Fock then made a like search of its own for the pair, and gives the lower of its two results. MP2 and CCSD(T) weren't run on that search's states.", "correlated_methods": "CCSD(T) is unrestricted MP2 in the triple-zeta basis, plus the difference between CCSD(T) and MP2 in the double-zeta one, without its highest empty orbitals. For the pair it's the lowest over the configurations that are lowest in r²SCAN, ωB97M-V or MP2. A run with an amplitude over 0.6 has broken down, and isn't counted, for the pair or for an atom. CCSD(T) also needs the same Hartree–Fock determinant in both bases. So under 100 eV it isn't given where a jump in the difference between their MP2 correlation energies suggests otherwise, as at about 0.2% of points. MP2 and CCSD(T) correlate the outer 26 of the 112 electrons, and are given only at distances where a gap still lies between those and the rest. In MP2 tests of four heavy pairs that freeze shallow shells, that raised the repulsion by up to 4% at 20 to 110 eV, and by up to 16% at a few eV.", "formulas": "ZBL, Kr–C and Molière aren't calculations of this pair. They're the general screened Coulomb formulas that simulators of sputtering and implantation use, with the last two on Firsov's screening length, as in SDTrimSP's manual (Mutzke et al., report IPP 2019-02).", "numerical_checks": "A sample of 89 pairs was searched again, about twice as widely. Atoms with open d shells are the hardest to search, and there is one such atom in 39 of those pairs, and two in 14. Of the sample's 1845 distances, the second search was over 0.05 eV lower at 5 (at worst by 0.08 eV, for Mg–La at 2.2 Å, or 4% of its energy of 2.11 eV), and the first at 4 (at worst by 0.12 eV, for Br–Zr at 2 Å, or 7.1% of its energy of -1.67 eV). At 24 test geometries of 12 pairs, a much finer grid, exact integrals on the same density, and dropping fewer nearly dependent functions each moved r²SCAN's repulsion by at most 0.004 eV, and at most 0.7%.", "lab_check": "This sort of pair hasn't been checked against measurements, which we have only for pairs of noble gases. Pairs of noble gases missed our check against 26 curves of 14 pairs, which were fitted to the scattering of fast beams between 1954 and 1974, and mostly come from one review (Leonas, Sov. Phys. Usp. 15, 266 (1973)). At the middles of those curves, from 0.4 to 78 eV, r²SCAN's closest approach is off by a mean 5.4% (the mark was 5%, the signed mean is +3.7% and the worst 13%), CCSD(T)'s by 5.4% and the ZBL formula's by 9.7%. In its changes between pairs, of a mean 0.61 Å, r²SCAN is off by 21% (the mark was a third), with the right sign in 219 of the 222 over 0.1 Å.", "doubts": ["All the methods lack spin–orbit coupling, which is strong in Pb. In rough tests of six pairs with W, Pt, Pb or Bi (smeared r²SCAN without spin, in the double-zeta basis), it raised the repulsion by 8 to 48% at 2 to 5 eV, and moved it by up to 5% near 35 eV, and by at most 0.6% over 200 eV. So the last few eV are probably too low, and the free atom's spin needn't be the real one's."], "free_atoms_in_r²SCAN": {"Zn": {"spin": 0, "highest_filled_level_eV": -6.22}, "Pb": {"spin": 2, "highest_filled_level_eV": -4.2}}, "energies_eV": [{"distance_Å": 0.35, "r²SCAN": 8568.7, "LDA": 8549.1, "PBE0": 8563.1, "ωB97M-V": 8567.8, "Hartree–Fock": 8572.7, "ZBL": 9354.4, "Kr–C": 8438.6, "Molière": 9592.3}, {"distance_Å": 0.4, "r²SCAN": 5892.5, "LDA": 5876.7, "PBE0": 5888.5, "ωB97M-V": 5892.4, "Hartree–Fock": 5896.3, "ZBL": 6446.6, "Kr–C": 5762.9, "Molière": 6852.1}, {"distance_Å": 0.45, "r²SCAN": 4172.3, "LDA": 4158.7, "PBE0": 4169.1, "ωB97M-V": 4172.2, "Hartree–Fock": 4176.4, "ZBL": 4568.3, "Kr–C": 4042.0, "Molière": 4998.5}, {"distance_Å": 0.5, "r²SCAN": 2991.6, "LDA": 2980.0, "PBE0": 2989.1, "ωB97M-V": 2991.9, "Hartree–Fock": 2995.8, "ZBL": 3311.3, "Kr–C": 2898.2, "Molière": 3703.1}, {"distance_Å": 0.6, "r²SCAN": 1577.1, "LDA": 1569.5, "PBE0": 1575.7, "ωB97M-V": 1577.7, "Hartree–Fock": 1578.9, "ZBL": 1833.5, "Kr–C": 1570.5, "Molière": 2100.1}, {"distance_Å": 0.7, "r²SCAN": 887.1, "LDA": 881.7, "PBE0": 886.4, "ωB97M-V": 887.8, "Hartree–Fock": 888.8, "ZBL": 1070.2, "Kr–C": 897.5, "Molière": 1228.0}, {"distance_Å": 0.8, "r²SCAN": 530.1, "LDA": 525.9, "PBE0": 529.9, "ωB97M-V": 530.9, "Hartree–Fock": 532.5, "MP2": 531.2, "CCSD(T)": 531.5, "ZBL": 649.7, "Kr–C": 532.9, "Molière": 733.6}, {"distance_Å": 0.9, "r²SCAN": 329.7, "LDA": 326.1, "PBE0": 329.8, "ωB97M-V": 330.6, "Hartree–Fock": 333.2, "MP2": 330.7, "CCSD(T)": 331.3, "ZBL": 406.8, "Kr–C": 325.3, "Molière": 445.3}, {"distance_Å": 1.0, "r²SCAN": 208.3, "LDA": 205.4, "PBE0": 208.7, "ωB97M-V": 209.5, "Hartree–Fock": 212.3, "MP2": 208.7, "CCSD(T)": 209.6, "ZBL": 261.5, "Kr–C": 202.7, "Molière": 273.7}, {"distance_Å": 1.1, "r²SCAN": 131.1, "LDA": 128.8, "PBE0": 131.5, "ωB97M-V": 132.1, "Hartree–Fock": 134.0, "MP2": 131.1, "CCSD(T)": 131.9, "ZBL": 171.9, "Kr–C": 128.2, "Molière": 169.9}, {"distance_Å": 1.2, "r²SCAN": 82.99, "LDA": 81.19, "PBE0": 83.43, "ωB97M-V": 83.93, "Hartree–Fock": 85.5, "MP2": 82.75, "CCSD(T)": 83.45, "ZBL": 115.3, "Kr–C": 82.04, "Molière": 106.4}, {"distance_Å": 1.3, "r²SCAN": 52.92, "LDA": 51.45, "PBE0": 53.39, "ωB97M-V": 53.82, "Hartree–Fock": 55.2, "MP2": 52.68, "CCSD(T)": 53.31, "ZBL": 78.83, "Kr–C": 52.99, "Molière": 67.06}, {"distance_Å": 1.4, "r²SCAN": 33.94, "LDA": 32.7, "PBE0": 34.42, "ωB97M-V": 34.8, "Hartree–Fock": 36.1, "MP2": 33.75, "CCSD(T)": 34.31, "ZBL": 54.79, "Kr–C": 34.47, "Molière": 42.53}, {"distance_Å": 1.5, "r²SCAN": 21.78, "LDA": 20.71, "PBE0": 22.25, "ωB97M-V": 22.59, "Hartree–Fock": 23.86, "MP2": 21.67, "CCSD(T)": 22.16, "ZBL": 38.67, "Kr–C": 22.56, "Molière": 27.11}, {"distance_Å": 1.6, "r²SCAN": 13.9, "LDA": 12.96, "PBE0": 14.35, "ωB97M-V": 14.65, "Hartree–Fock": 15.89, "MP2": 13.88, "CCSD(T)": 14.29, "ZBL": 27.67, "Kr–C": 14.84, "Molière": 17.36}, {"distance_Å": 1.8, "r²SCAN": 5.339, "LDA": 4.598, "PBE0": 5.723, "ωB97M-V": 5.989, "Hartree–Fock": 7.094, "MP2": 5.507, "CCSD(T)": 5.751, "ZBL": 14.68, "Kr–C": 6.5, "Molière": 7.196}, {"distance_Å": 2.0, "r²SCAN": 1.614, "LDA": 1.023, "PBE0": 1.922, "ωB97M-V": 2.162, "Hartree–Fock": 3.073, "MP2": 1.9, "CCSD(T)": 2.014, "ZBL": 8.103, "Kr–C": 2.885, "Molière": 3.021}, {"distance_Å": 2.2, "r²SCAN": 0.025, "LDA": -0.453, "PBE0": 0.261, "ωB97M-V": 0.483, "Hartree–Fock": 1.197, "MP2": 0.359, "CCSD(T)": 0.391, "ZBL": 4.607, "Kr–C": 1.293, "Molière": 1.281}, {"distance_Å": 2.4, "r²SCAN": -0.585, "LDA": -0.979, "PBE0": -0.41, "ωB97M-V": -0.209, "Hartree–Fock": 0.34, "MP2": -0.251, "CCSD(T)": -0.265, "ZBL": 2.678, "Kr–C": 0.585, "Molière": 0.548}], "closest_approach": {"about": "The turning point of a head-on collision with that energy in the centre-of-mass frame, by interpolating each method's energies.", "values": [{"energy_eV": 1, "distance_Å": {"r²SCAN": 2.058, "LDA": 2.002, "PBE0": 2.089, "ωB97M-V": 2.119, "Hartree–Fock": 2.233, "MP2": 2.095, "CCSD(T)": 2.104, "ZBL": 2.779, "Kr–C": 2.265, "Molière": 2.258}, "formulas'_errors_in_%_of_r²SCAN's_distance": {"ZBL": 35.1, "Kr–C": 10.0, "Molière": 9.7}, "of_the_methods_but_Hartree–Fock": {"spread_in_%_of_r²SCAN's_distance": 5.7, "against_ZBL": "all stop the atoms closer together"}}, {"energy_eV": 3, "distance_Å": {"r²SCAN": 1.905, "LDA": 1.869, "PBE0": 1.925, "ωB97M-V": 1.94, "Hartree–Fock": 2.005, "MP2": 1.92, "CCSD(T)": 1.93, "ZBL": 2.358, "Kr–C": 1.99, "Molière": 2.002}, "formulas'_errors_in_%_of_r²SCAN's_distance": {"ZBL": 23.8, "Kr–C": 4.5, "Molière": 5.1}, "of_the_methods_but_Hartree–Fock": {"spread_in_%_of_r²SCAN's_distance": 3.7, "against_ZBL": "all stop the atoms closer together"}}, {"energy_eV": 10, "distance_Å": {"r²SCAN": 1.671, "LDA": 1.653, "PBE0": 1.68, "ωB97M-V": 1.687, "Hartree–Fock": 1.715, "MP2": 1.672, "CCSD(T)": 1.68, "ZBL": 1.928, "Kr–C": 1.695, "Molière": 1.725}, "formulas'_errors_in_%_of_r²SCAN's_distance": {"ZBL": 15.4, "Kr–C": 1.4, "Molière": 3.2}, "of_the_methods_but_Hartree–Fock": {"spread_in_%_of_r²SCAN's_distance": 2.0, "against_ZBL": "all stop the atoms closer together"}}, {"energy_eV": 30, "distance_Å": {"r²SCAN": 1.428, "LDA": 1.419, "PBE0": 1.431, "ωB97M-V": 1.434, "Hartree–Fock": 1.444, "MP2": 1.427, "CCSD(T)": 1.431, "ZBL": 1.575, "Kr–C": 1.433, "Molière": 1.477}, "formulas'_errors_in_%_of_r²SCAN's_distance": {"ZBL": 10.3, "Kr–C": 0.3, "Molière": 3.5}, "of_the_methods_but_Hartree–Fock": {"spread_in_%_of_r²SCAN's_distance": 1.1, "against_ZBL": "all stop the atoms closer together"}}, {"energy_eV": 100, "distance_Å": {"r²SCAN": 1.159, "LDA": 1.155, "PBE0": 1.16, "ωB97M-V": 1.161, "Hartree–Fock": 1.165, "MP2": 1.159, "CCSD(T)": 1.16, "ZBL": 1.237, "Kr–C": 1.155, "Molière": 1.213}, "formulas'_errors_in_%_of_r²SCAN's_distance": {"ZBL": 6.7, "Kr–C": -0.3, "Molière": 4.7}, "of_the_methods_but_Hartree–Fock": {"spread_in_%_of_r²SCAN's_distance": 0.6, "against_ZBL": "all stop the atoms closer together"}}, {"energy_eV": 300, "distance_Å": {"r²SCAN": 0.92, "LDA": 0.918, "PBE0": 0.921, "ωB97M-V": 0.921, "Hartree–Fock": 0.923, "MP2": 0.921, "CCSD(T)": 0.922, "ZBL": 0.968, "Kr–C": 0.917, "Molière": 0.981}, "formulas'_errors_in_%_of_r²SCAN's_distance": {"ZBL": 5.2, "Kr–C": -0.4, "Molière": 6.6}, "of_the_methods_but_Hartree–Fock": {"spread_in_%_of_r²SCAN's_distance": 0.4, "against_ZBL": "all stop the atoms closer together"}}, {"energy_eV": 1000, "distance_Å": {"r²SCAN": 0.678, "LDA": 0.677, "PBE0": 0.678, "ωB97M-V": 0.678, "Hartree–Fock": 0.679, "ZBL": 0.713, "Kr–C": 0.68, "Molière": 0.739}, "formulas'_errors_in_%_of_r²SCAN's_distance": {"ZBL": 5.2, "Kr–C": 0.3, "Molière": 9.0}, "of_the_methods_but_Hartree–Fock": {"spread_in_%_of_r²SCAN's_distance": 0.2, "against_ZBL": "all stop the atoms closer together"}}, {"energy_eV": 3000, "distance_Å": {"r²SCAN": 0.4996, "LDA": 0.499, "PBE0": 0.4994, "ωB97M-V": 0.4996, "Hartree–Fock": 0.4998, "ZBL": 0.516, "Kr–C": 0.4947, "Molière": 0.536}, "formulas'_errors_in_%_of_r²SCAN's_distance": {"ZBL": 3.3, "Kr–C": -1.0, "Molière": 7.4}, "of_the_methods_but_Hartree–Fock": {"spread_in_%_of_r²SCAN's_distance": 0.1, "against_ZBL": "all stop the atoms closer together"}}]}, "momentum_transfer_cross_section": {"about": "The classical scattering integral of 1 − cos θ over the impact area, at that energy in the centre-of-mass frame, by our own quadrature. A calculated curve counts only where it's positive, so the pair's attraction is left out. The nuclear stopping is the energy that the moving atom loses to one at rest, integrated over the impact area, and so is that area times half its loss in a head-on collision. It's for the elements' mean masses, and leaves out electronic stopping.", "values": [{"energy_eV": 100, "area_Å²": {"r²SCAN": 4.81, "LDA": 4.77, "PBE0": 4.82, "ωB97M-V": 4.83, "Hartree–Fock": 4.85, "MP2": 4.8, "CCSD(T)": 4.81, "ZBL": 5.55, "Kr–C": 4.78, "Molière": 5.2}, "formulas'_errors_in_%_of_r²SCAN's_area": {"ZBL": 15.4, "Kr–C": -0.7, "Molière": 8.1}, "nuclear_stopping": {"Zn on Pb": {"energy_in_the_laboratory_eV": 132, "eV_Å²": {"r²SCAN": 231.0, "ZBL": 266.0}}, "Pb on Zn": {"energy_in_the_laboratory_eV": 417, "eV_Å²": {"r²SCAN": 731.0, "ZBL": 843.0}}}}, {"energy_eV": 300, "area_Å²": {"r²SCAN": 3.13, "LDA": 3.11, "PBE0": 3.13, "ωB97M-V": 3.13, "Hartree–Fock": 3.15, "MP2": 3.13, "CCSD(T)": 3.14, "ZBL": 3.47, "Kr–C": 3.09, "Molière": 3.49}, "formulas'_errors_in_%_of_r²SCAN's_area": {"ZBL": 10.8, "Kr–C": -1.3, "Molière": 11.4}, "nuclear_stopping": {"Zn on Pb": {"energy_in_the_laboratory_eV": 395, "eV_Å²": {"r²SCAN": 450.0, "ZBL": 499.0}}, "Pb on Zn": {"energy_in_the_laboratory_eV": 1251, "eV_Å²": {"r²SCAN": 1430.0, "ZBL": 1580.0}}}}, {"energy_eV": 1000, "area_Å²": {"r²SCAN": 1.76, "LDA": 1.75, "PBE0": 1.76, "ωB97M-V": 1.76, "Hartree–Fock": 1.76, "ZBL": 1.94, "Kr–C": 1.76, "Molière": 2.06}, "formulas'_errors_in_%_of_r²SCAN's_area": {"ZBL": 10.4, "Kr–C": 0.1, "Molière": 17.3}, "nuclear_stopping": {"Zn on Pb": {"energy_in_the_laboratory_eV": 1316, "eV_Å²": {"r²SCAN": 844.0, "ZBL": 931.0}}, "Pb on Zn": {"energy_in_the_laboratory_eV": 4169, "eV_Å²": {"r²SCAN": 2670.0, "ZBL": 2950.0}}}}, {"energy_eV": 3000, "area_Å²": {"r²SCAN": 0.974, "LDA": 0.972, "PBE0": 0.973, "ωB97M-V": 0.974, "Hartree–Fock": 0.974, "ZBL": 1.06, "Kr–C": 0.968, "Molière": 1.15}, "formulas'_errors_in_%_of_r²SCAN's_area": {"ZBL": 8.5, "Kr–C": -0.7, "Molière": 17.8}, "nuclear_stopping": {"Zn on Pb": {"energy_in_the_laboratory_eV": 3947, "eV_Å²": {"r²SCAN": 1400.0, "ZBL": 1520.0}}, "Pb on Zn": {"energy_in_the_laboratory_eV": 12507, "eV_Å²": {"r²SCAN": 4440.0, "ZBL": 4820.0}}}}]}, "electronic_states": {"about": "In r²SCAN. The screening is the energy as a share of the bare nuclei's repulsion. The spin is the excess of electrons with one spin over those with the other, or 2S. Where S² is well over S(S + 1), the determinant mixes several spin states, and its spin needn't be the true ground state's. Other methods' spins are given where their lowest configuration's differs. A dipole is positive if the second atom's end is. The next configuration's energy is over the lowest's, and is given only where one that was run lies within 1 eV. It has to differ in its numbers of σ, π, δ or φ electrons, or of doubly filled orbitals.", "values": [{"distance_Å": 0.35, "screening": 0.0847, "electrons": "40 σ, 46 π, 20 δ, 6 φ", "spin": 2, "S²": 3.02, "highest_filled_level_eV": -3.88, "dipole_D": -0.5, "spin_in_other_methods": {"LDA": 4, "PBE0": 4, "ωB97M-V": 4, "Hartree–Fock": 4}, "next_configuration_eV": 0.8, "starts_tried": 23}, {"distance_Å": 0.4, "screening": 0.0665, "electrons": "40 σ, 47 π, 20 δ, 5 φ", "spin": 2, "S²": 2.36, "highest_filled_level_eV": -3.99, "dipole_D": -2.99, "next_configuration_eV": 0.6, "starts_tried": 21}, {"distance_Å": 0.45, "screening": 0.053, "electrons": "40 σ, 48 π, 20 δ, 4 φ", "spin": 0, "S²": 0.0, "highest_filled_level_eV": -5.09, "dipole_D": -4.88, "starts_tried": 12}, {"distance_Å": 0.5, "screening": 0.0422, "electrons": "40 σ, 48 π, 20 δ, 4 φ", "spin": 0, "S²": 0.0, "highest_filled_level_eV": -5.05, "dipole_D": -4.74, "starts_tried": 6}, {"distance_Å": 0.6, "screening": 0.0267, "electrons": "40 σ, 48 π, 20 δ, 4 φ", "spin": 0, "S²": 0.0, "highest_filled_level_eV": -5.38, "dipole_D": -3.42, "starts_tried": 5}, {"distance_Å": 0.7, "screening": 0.0175, "electrons": "40 σ, 48 π, 20 δ, 4 φ", "spin": 0, "S²": 0.0, "highest_filled_level_eV": -6.01, "dipole_D": -2.38, "starts_tried": 5}, {"distance_Å": 0.8, "screening": 0.012, "electrons": "40 σ, 48 π, 20 δ, 4 φ", "spin": 0, "S²": 0.0, "highest_filled_level_eV": -6.69, "dipole_D": -0.96, "starts_tried": 5}, {"distance_Å": 0.9, "screening": 0.00838, "electrons": "40 σ, 48 π, 20 δ, 4 φ", "spin": 0, "S²": 0.0, "highest_filled_level_eV": -6.63, "dipole_D": 0.0, "starts_tried": 8}, {"distance_Å": 1.0, "screening": 0.00588, "electrons": "41 σ, 47 π, 20 δ, 4 φ", "spin": 2, "S²": 2.01, "highest_filled_level_eV": -5.71, "dipole_D": -0.44, "next_configuration_eV": 0.3, "starts_tried": 12}, {"distance_Å": 1.1, "screening": 0.00407, "electrons": "41 σ, 47 π, 20 δ, 4 φ", "spin": 2, "S²": 2.01, "highest_filled_level_eV": -5.22, "dipole_D": -0.23, "next_configuration_eV": 0.23, "starts_tried": 11}, {"distance_Å": 1.2, "screening": 0.00281, "electrons": "42 σ, 46 π, 20 δ, 4 φ", "spin": 2, "S²": 2.01, "highest_filled_level_eV": -5.31, "dipole_D": 0.59, "next_configuration_eV": 0.31, "starts_tried": 11}, {"distance_Å": 1.3, "screening": 0.00194, "electrons": "42 σ, 46 π, 20 δ, 4 φ", "spin": 2, "S²": 2.01, "highest_filled_level_eV": -5.47, "dipole_D": 0.51, "next_configuration_eV": 0.75, "starts_tried": 10}, {"distance_Å": 1.4, "screening": 0.00134, "electrons": "42 σ, 46 π, 20 δ, 4 φ", "spin": 2, "S²": 2.01, "highest_filled_level_eV": -5.63, "dipole_D": 0.33, "starts_tried": 10}, {"distance_Å": 1.5, "screening": 0.000922, "electrons": "42 σ, 46 π, 20 δ, 4 φ", "spin": 2, "S²": 2.01, "highest_filled_level_eV": -5.58, "dipole_D": 0.12, "starts_tried": 13}, {"distance_Å": 1.6, "screening": 0.000628, "electrons": "42 σ, 46 π, 20 δ, 4 φ", "spin": 2, "S²": 2.01, "highest_filled_level_eV": -5.38, "dipole_D": -0.07, "starts_tried": 13}, {"distance_Å": 1.8, "screening": 0.000271, "electrons": "42 σ, 46 π, 20 δ, 4 φ", "spin": 2, "S²": 2.01, "highest_filled_level_eV": -5.07, "dipole_D": -0.4, "starts_tried": 13}, {"distance_Å": 2.0, "screening": 9.11e-05, "electrons": "42 σ, 46 π, 20 δ, 4 φ", "spin": 2, "S²": 2.01, "highest_filled_level_eV": -4.82, "dipole_D": -0.66, "next_configuration_eV": 0.99, "starts_tried": 13}, {"distance_Å": 2.2, "screening": 1.55e-06, "electrons": "42 σ, 46 π, 20 δ, 4 φ", "spin": 2, "S²": 2.02, "highest_filled_level_eV": -4.61, "dipole_D": -0.85, "next_configuration_eV": 0.98, "starts_tried": 15}, {"distance_Å": 2.4, "screening": -3.96e-05, "electrons": "42 σ, 46 π, 20 δ, 4 φ", "spin": 2, "S²": 2.02, "highest_filled_level_eV": -4.44, "dipole_D": -1.01, "next_configuration_eV": 0.98, "starts_tried": 15}]}, "convergence_with_the_basis": [{"distance_Å": 0.5, "r²SCAN_eV": {"double_zeta": 3038.2, "triple_zeta": 2991.6, "quadruple_zeta": 2987.1}, "triple_over_quadruple_in_%": 0.2}, {"distance_Å": 0.9, "r²SCAN_eV": {"double_zeta": 335.4, "triple_zeta": 329.7, "quadruple_zeta": 328.5}, "triple_over_quadruple_in_%": 0.4}, {"distance_Å": 1.4, "r²SCAN_eV": {"double_zeta": 34.46, "triple_zeta": 33.94, "quadruple_zeta": 33.86}, "triple_over_quadruple_in_%": 0.2}, {"distance_Å": 2.0, "r²SCAN_eV": {"double_zeta": 1.689, "triple_zeta": 1.614, "quadruple_zeta": 1.592}, "triple_over_quadruple_in_%": 1.4}], "against_VASP": {"about": "How close VASP's PAW files can come. These are other runs than those above: r²SCAN without spin and with Fermi smearing of 0.3 eV, for the pair and its atoms, so that both codes treat spin and occupations alike. The values are free energies. VASP had its PBE-made files, a cubic box of 11 Å and the stated cutoff. Its error is against PySCF with all electrons, and includes those of its frozen cores, its overlapping spheres, its cutoff and its box, and that of PySCF's basis. The box's reached 3.5% in tests with Cs, at 3 eV. VASP's error is given as a percentage only where the all-electron repulsion is over 3 eV. A null is a run that didn't converge or finish, as VASP's may not where its spheres overlap far.", "values": [{"distance_Å": 1.1, "all_electrons_eV": 131.0, "VASP_eV": {"Zn and Pb at 400 eV": 15.96, "Zn and Pb_d at 400 eV": 82.95, "Zn_sv_GW and Pb_sv_GW at 900 eV": 137.1}, "error_in_%": {"Zn and Pb at 400 eV": -87.8, "Zn and Pb_d at 400 eV": -36.7, "Zn_sv_GW and Pb_sv_GW at 900 eV": 4.7}}, {"distance_Å": 1.2, "all_electrons_eV": 83.0, "VASP_eV": {"Zn and Pb at 400 eV": 9.157, "Zn and Pb_d at 400 eV": 57.54, "Zn_sv_GW and Pb_sv_GW at 900 eV": 83.56}, "error_in_%": {"Zn and Pb at 400 eV": -89.0, "Zn and Pb_d at 400 eV": -30.7, "Zn_sv_GW and Pb_sv_GW at 900 eV": 0.7}}, {"distance_Å": 1.3, "all_electrons_eV": 53.07, "VASP_eV": {"Zn and Pb at 400 eV": 6.881, "Zn and Pb_d at 400 eV": 40.99, "Zn_sv_GW and Pb_sv_GW at 900 eV": 52.75}, "error_in_%": {"Zn and Pb at 400 eV": -87.0, "Zn and Pb_d at 400 eV": -22.8, "Zn_sv_GW and Pb_sv_GW at 900 eV": -0.6}}, {"distance_Å": 1.4, "all_electrons_eV": 34.11, "VASP_eV": {"Zn and Pb at 400 eV": 6.511, "Zn and Pb_d at 400 eV": 29.21, "Zn_sv_GW and Pb_sv_GW at 900 eV": 34.05}, "error_in_%": {"Zn and Pb at 400 eV": -80.9, "Zn and Pb_d at 400 eV": -14.4, "Zn_sv_GW and Pb_sv_GW at 900 eV": -0.2}}, {"distance_Å": 1.5, "all_electrons_eV": 21.94, "VASP_eV": {"Zn and Pb at 400 eV": 6.492, "Zn and Pb_d at 400 eV": 20.41, "Zn_sv_GW and Pb_sv_GW at 900 eV": 22.05}, "error_in_%": {"Zn and Pb at 400 eV": -70.4, "Zn and Pb_d at 400 eV": -7.0, "Zn_sv_GW and Pb_sv_GW at 900 eV": 0.5}}, {"distance_Å": 1.6, "all_electrons_eV": 14.04, "VASP_eV": {"Zn and Pb at 400 eV": 6.116, "Zn and Pb_d at 400 eV": 13.85, "Zn_sv_GW and Pb_sv_GW at 900 eV": 14.18}, "error_in_%": {"Zn and Pb at 400 eV": -56.4, "Zn and Pb_d at 400 eV": -1.4, "Zn_sv_GW and Pb_sv_GW at 900 eV": 0.9}}, {"distance_Å": 1.8, "all_electrons_eV": 5.463, "VASP_eV": {"Zn and Pb at 400 eV": 4.05, "Zn and Pb_d at 400 eV": 5.676, "Zn_sv_GW and Pb_sv_GW at 900 eV": 5.522}, "error_in_%": {"Zn and Pb at 400 eV": -25.9, "Zn and Pb_d at 400 eV": 3.9, "Zn_sv_GW and Pb_sv_GW at 900 eV": 1.1}}, {"distance_Å": 2.0, "all_electrons_eV": 1.73, "VASP_eV": {"Zn and Pb at 400 eV": 1.626, "Zn and Pb_d at 400 eV": 1.803, "Zn_sv_GW and Pb_sv_GW at 900 eV": 1.746}}, {"distance_Å": 2.2, "all_electrons_eV": 0.135, "VASP_eV": {"Zn and Pb at 400 eV": 0.128, "Zn and Pb_d at 400 eV": 0.155, "Zn_sv_GW and Pb_sv_GW at 900 eV": 0.14}}, {"distance_Å": 2.4, "all_electrons_eV": -0.492, "VASP_eV": {"Zn and Pb at 400 eV": -0.496, "Zn and Pb_d at 400 eV": -0.49, "Zn_sv_GW and Pb_sv_GW at 900 eV": -0.491}}]}, "run_times": ["a free atom's levels in PySCF, in r²SCAN and then Hartree–Fock, to choose its frozen core, 2 runs (1 atoms): 3 to 9 s each on 16 vCPUs (AMD EPYC).", "all-electron runs of a free atom in PySCF: a search of its configurations in r²SCAN, and then LDA, PBE0, ωB97M-V, Hartree–Fock, MP2 and CCSD(T), 2 runs (1 atoms): 11 to 84 s each on 16 vCPUs (AMD EPYC).", "all-electron runs of the pair at each distance in PySCF: a search of its configurations in r²SCAN, and then LDA, PBE0, ωB97M-V, Hartree–Fock, MP2 and CCSD(T) (2 atoms): 6,256 s on 32 vCPUs (Intel Xeon).", "a search of the pair's configurations, in all-electron Hartree–Fock in PySCF (2 atoms): 1,800 s on 32 vCPUs (Intel Xeon).", "all-electron r²SCAN single points without spin in PySCF, of the pair and its atoms (2 atoms): 167 s on 16 vCPUs (AMD EPYC)."]}